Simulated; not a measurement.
{"step": "CHCHCHCHC* + O* → CHCCHCHC* + OH*", "face": "Ni(111)", "about": "Part of a network of reactions for the thermal atomic layer deposition of Ni on itself. The slab was cut from the crystal at rev-vdW-DF2's lattice (a = 3.497 Å), and is 6.1 Å thick, with its lowest 50% of atoms held. It's a magnet in rev-vdW-DF2, with up to 0.7 μB on an atom, and the learned potentials that proposed its structures take no spin. In rev-vdW-DF2's tests of this slab with Cl, CO and an adatom, a finer k-mesh than the energies' moved an energy of adsorption by up to 0.01 eV (0.8%), a wider cell (where the site was the same) by 0.007 eV (0.4%), and more held layers by 0.01 eV (0.6%), where the percentages are of those energies' mean size. r²SCAN+rVV10 makes the clean slab a stronger magnet than rev-vdW-DF2 does (0.81 μB an atom against 0.65), and can stand apart on it: counted from CH₄ and H₂, it puts a C atom 0.48 eV higher, against at most 0.13 on the pure metals without spin.", "method": "Plane-wave PAW DFT in our DFT code. rev-vdW-DF2 made the structures and vibrations, from starts that learned potentials proposed, and r²SCAN+rVV10, optB88-vdW and RPBE are single points on those structures. optB88-vdW is close kin to rev-vdW-DF2, so their agreement shows little, and RPBE has no dispersion, so it binds large fragments too weakly. A star marks what is adsorbed. Each fragment is alone in its cell on a clean face, where a film that grows is crowded and rough. Energies are electronic, with no zero-point energy unless they say so. The slab is Ni64, with its lowest 32 atoms held, in a cell of 0.85 nm² by 22.5 Å, with a dipole correction. Its k-mesh is 2×2 shifted for structures and 3×3 shifted for energies, which are extrapolated from a Gaussian smearing of 0.2 eV. Each energy had a search for lower electronic states. rev-vdW-DF2's also tested for a magnet, and the other methods have spin only where it found one. Wavenumbers are with the slab held still, so by the reduced mass the stretch of a bond to one of its atoms is too low, by up to about half where that atom is much the lighter. Reactants and products are each at their lowest found, and apart, from runs that aren't among those timed here. Atoms count as bonded within 1.22 times the sum of their covalent radii plus 0.1 Å, and hollows of different stacking aren't told apart.", "search": "The learned potential PET-MAD began 18 scans and 40 guesses with the bonds half made, and refined the lowest, which it also tried at 24 other places. Another learned potential climbed from 32 copies of the lowest tops. DFT tried 3 of the lowest paths, and a lower one may exist. Moves between sites and conformers are taken to be faster than the step. One calculator jumped between all these structures, which is the likely cause of any warning on its trajectory's energy.", "known_errors": ["Against 15 barriers of small molecules on Ru, Rh, Ir and NiAl, derived from measurements (three are those of functionals that match molecular beams, one of them RPBE), the mean absolute error was 0.41 eV (46% of the mean size) in rev-vdW-DF2, 0.50 (55%) in r²SCAN+rVV10, 0.35 (39%) in optB88-vdW and 0.16 (18%) in RPBE. On average rev-vdW-DF2 put the 7 from the gas 0.56 eV (77%) too low, the 5 splittings on the surface 0.29 eV (31%) too low and the 3 recombinations 0.28 eV (22%) too high. In rev-vdW-DF2, 29 differences between them of over 0.2 eV (0.87 on average) were 58% off, and 86% had the right sign. So rev-vdW-DF2 missed our pass mark (0.2 eV and 25%, with differences under 50% off and 85% right in sign). RPBE met it. Trends between faces are barely tested. No measured case had a halogen, a precursor or a large ligand, or was on Mo or a silicide.", "A random 162 steps were searched again on PET-MAD alone, about three times as hard and from another seed. In rev-vdW-DF2 its top was over 0.1 eV lower (about 14% of a typical barrier) in 24, and that much higher in 11. Only 10 of the lower ones were converged saddles that lead to the products, and those were at most 0.5 eV lower.", "As a test of the program alone, VASP made r²SCAN+rVV10 single points on the same structures for 1099 steps of smaller fragments without spin. Its barriers differed from our DFT code's by a mean 0.004 eV (0.6% of their mean size), and by at most 0.03."], "outcome": "The top is a saddle that was converged on DFT's forces, with a negative curvature along its mode. DFT relaxations from its two sides gave the structures before and after it. Those could stop at 0.05 eV/Å, so either may be a shelf and no true minimum.", "top_above_the_reactants_eV": {"rev-vdW-DF2": 1.47, "r²SCAN+rVV10": 1.71, "optB88-vdW": 1.48, "RPBE": 1.45, "range": "0.26 eV, 17% of their mean size (0.24 eV without RPBE)"}, "reaction_energy_eV": {"rev-vdW-DF2": -0.06, "r²SCAN+rVV10": -0.05, "optB88-vdW": -0.05, "RPBE": -0.11, "range": "0.06 eV, of values near zero (0.01 eV without RPBE)", "signs": "agree"}, "rates": {"about": "By transition-state theory, at kT/h over the highest in free energy of the top and the two sides, with no tunnelling, diffusion or count of equivalent paths. Where two fragments meet, a constant is per site, and is to be multiplied by both coverages. The adsorbate's atoms vibrate harmonically on a rigid slab, with imaginary modes and those under 50 cm⁻¹ raised to that, which understates the entropy of what is loosely bound.", "°C": [200, 300, 400], "forward": {"rev-vdW-DF2_zero_point_change_to_the_top_eV": -0.18, "rev-vdW-DF2_prefactor_over_the_top_at_300_°C_per_s": "1.4e+13", "log10_rate_constant_per_s": {"rev-vdW-DF2": [-0.7, 1.8, 3.5], "r²SCAN+rVV10": [-3.3, -0.3, 1.7], "optB88-vdW": [-0.8, 1.7, 3.5], "RPBE": [-0.5, 2.0, 3.7], "range": [2.8, 2.3, 2.0], "range_without_RPBE": [2.6, 2.1, 1.8]}}, "backward": {"rev-vdW-DF2_zero_point_change_to_the_top_eV": -0.13, "rev-vdW-DF2_prefactor_over_the_top_at_300_°C_per_s": "5.6e+12", "log10_rate_constant_per_s": {"rev-vdW-DF2": [-2.1, 0.5, 2.3], "r²SCAN+rVV10": [-4.6, -1.6, 0.6], "optB88-vdW": [-2.1, 0.5, 2.3], "RPBE": [-2.4, 0.2, 2.1], "range": [2.5, 2.1, 1.7], "range_without_RPBE": [2.5, 2.1, 1.7]}}}, "in_rev-vdW-DF2": {"apart": {"CHCHCHCHC*": "C to 3 Ni (×2); C to 1 Ni (×2); H to 1 Ni", "O*": "O to 3 Ni", "CHCCHCHC*": "C to 3 Ni (×3)", "OH*": "O to 3 Ni"}, "along_the_path": {"before": {"eV_against_the_top_on_the_structures_mesh": -0.46, "parting_C6–H7_Å": 1.1, "forming_H7–O10_Å": 2.05, "bonded": "C to 3 Ni (×2); C to 1 Ni (×2); C to 2 Ni; O to 3 Ni"}, "top": {"eV_against_the_top_on_the_structures_mesh": 0.0, "parting_C6–H7_Å": 1.33, "forming_H7–O10_Å": 1.38, "bonded": "C to 3 Ni; C to 2 Ni (×2); H to 1 Ni; O to 3 Ni"}, "after": {"eV_against_the_top_on_the_structures_mesh": -1.03, "parting_C6–H7_Å": 2.66, "forming_H7–O10_Å": 0.98, "bonded": "C to 3 Ni; C to 2 Ni (×2); O to 2 Ni"}}, "at_the_top": {"bonds_to_the_slab_Å": {"C1–Ni(s)": [1.85, 1.86, 1.88], "C6–Ni(s)": [2.04, 2.13], "H7–Ni(s)": [1.73], "C8–Ni(s)": [1.91, 1.98], "O10–Ni(s)": [1.84, 1.86, 2.08]}, "own_bonds_Å": {"C1–C2": 1.43, "C2–C4": 1.38, "C4–C6": 1.45, "C6–H7": 1.33, "C6–C8": 1.42}, "bader_charge_e": -1.49, "bader_charges_e": {"C1": -0.44, "C2": -0.01, "C4": 0.0, "C6": -0.32, "C8": -0.3, "O10": -0.91}, "work_function_eV": {"clean": 5.33, "with_it": 4.62}, "d_band_centre_of_the_bonded_atoms_when_clean_eV": -1.46, "moment_of_the_cell_μB": {"clean": 41.45, "with_it": 38.73}, "largest_move_of_a_slab_atom_Å": 0.17, "wavenumbers_cm-1": "1167i 122 168 208 290 318 357 363 399 428 451 495 532 604 672 684 722 884 928 987 1036 1103 1151 1227 1306 1359 1396 2980 3024 3042", "structure_Å": "C1 0.00 0.00 1.23; C2 -0.14 0.63 2.50; H3 0.50 0.27 3.32; C4 -0.92 1.75 2.72; H5 -0.87 2.25 3.70; C6 -1.83 2.29 1.73; H7 -2.78 1.36 1.68; C8 -2.43 3.57 1.59; H9 -2.45 4.32 2.40; O10 -3.79 0.52 1.27; Ni(s) -1.13 -0.88 0.07; Ni(s) 1.30 -0.83 0.17; Ni(s) 0.14 1.34 -0.04; Ni(s) -2.32 1.30 0.01; Ni(s) -1.13 3.47 0.11; Ni(s) -3.64 3.50 0.11; Ni(s) -3.63 -0.90 0.09; Ni(s) -4.92 1.32 0.06"}}, "run_times": ["a search for a fragment's poses with the learned potential PET-MAD (73 atoms): 520 s on 16 vCPUs (AMD EPYC).", "a search for a step's saddles with the learned potential PET-MAD (74 atoms): 1,754 s on 16 vCPUs (Intel Xeon).", "rev-vdW-DF2 search for a saddle and its ends in our DFT code, with the learned potential PET-MAD choosing the steps (74 atoms): 1,162 s on 16 vCPUs (AMD EPYC).", "rev-vdW-DF2 relaxation of a slab in our DFT code (64 atoms): 78 s on 16 vCPUs (AMD EPYC).", "rev-vdW-DF2 single point on a slab in our DFT code, with a search for lower electronic states, 3 runs (64 to 74 atoms): 137 to 168 s each on 16 vCPUs (AMD EPYC, Intel Xeon).", "r²SCAN+rVV10 single point on a slab in our DFT code, with a search for lower electronic states, 2 runs (64 to 74 atoms): 489 to 550 s each on 16 vCPUs (AMD EPYC, Intel Xeon).", "optB88-vdW single point on a slab in our DFT code, with a search for lower electronic states, 2 runs (64 to 74 atoms): 158 to 608 s each on 16 vCPUs (AMD EPYC, Intel Xeon).", "RPBE single point on a slab in our DFT code, with a search for lower electronic states, 2 runs (64 to 74 atoms): 206 to 316 s each on 16 vCPUs (Intel Xeon).", "searches for saddles and their ends with a learned potential, and not DFT (74 atoms): 10 s on one shared H100.", "rev-vdW-DF2 force constants of an adsorbate by finite differences in our DFT code, 2 runs (74 atoms): 607 to 2,104 s each on 16 vCPUs (AMD EPYC, Intel Xeon)."]}